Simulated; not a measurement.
{"material": "amorphous As₂₁Sb₁₆Se₅₀Te₁₃", "nominal_atomic_percent": {"As": 21.0, "Sb": 16.0, "Se": 50.0, "Te": 13.0}, "how_its_cells_were_made": "A learned potential (a NEP) cooled 6 melts of about 100 atoms (starting temperature 1200 K) at 0.7 K/ps, under 0.3 GPa, and another, PET-MAD, annealed them. VASP, in r²SCAN+rVV10 without spin, then relaxed each glass's atoms and volume at 0 K. The melts were cooled under a load, which was chosen to bring six trial glasses near their measured densities. So fast a quench leaves more disorder than a real glass has, and the composition may really crystallise or unmix.", "cell": "Number 2 of 6. One cell's values scatter about the glass's.", "atoms_in_the_cell": {"As": 22, "Sb": 16, "Se": 51, "Te": 13}, "structure": {"method": "A learned potential's quench, last relaxed in r²SCAN+rVV10 by our DFT code.", "cubic_cell_side_angstrom": 14.665, "positions_angstrom": {"As": [[10.6, 8.68, 10.98], [1.45, 0.24, 10.15], [0.03, 2.74, 1.45], [5.66, 6.93, 5.3], [8.53, 10.48, 5.28], [11.78, 0.48, 11.5], [7.79, 0.94, 11.41], [1.63, 7.98, 5.03], [7.79, 4.23, 7.67], [13.36, 12.27, 10.61], [0.89, 3.09, 8.97], [10.63, 2.47, 9.18], [10.3, 6.9, 2.96], [12.97, 4.08, 6.42], [12.93, 13.65, 1.5], [12.74, 2.04, 7.85], [5.42, 12.12, 5.86], [13.75, 7.45, 1.52], [6.72, 3.24, 14.06], [11.42, 5.23, 11.88], [14.28, 2.45, 5.06], [7.91, 13.29, 8.72]], "Sb": [[7.55, 10.73, 12.79], [13.71, 13.84, 5.25], [12.97, 9.85, 4.97], [0.5, 9.5, 8.36], [2.61, 9.7, 11.93], [1.63, 3.15, 12.42], [7.41, 5.27, 11.42], [11.3, 3.27, 0.49], [5.04, 7.68, 9.22], [4.42, 4.99, 2.55], [13.98, 6.5, 10.74], [3.79, 7.68, 0.35], [7.92, 4.3, 3.27], [12.99, 10.79, 14.18], [10.41, 10.87, 8.08], [7.07, 10.35, 1.79]], "Se": [[0.65, 9.72, 3.69], [13.51, 1.94, 14.19], [9.33, 2.16, 3.59], [10.1, 7.05, 12.74], [14.12, 3.05, 10.95], [3.7, 7.38, 12.43], [12.66, 6.26, 3.32], [11.74, 0.69, 6.13], [1.51, 7.53, 9.8], [10.25, 3.35, 12.76], [6.46, 8.28, 7.1], [2.74, 4.05, 10.18], [6.16, 13.11, 3.67], [9.77, 12.43, 6.1], [13.34, 5.69, 14.51], [13.52, 13.76, 12.48], [1.5, 3.69, 4.23], [12.91, 2.28, 3.06], [13.62, 8.07, 6.83], [8.89, 2.08, 7.55], [2.61, 9.21, 6.84], [9.39, 10.44, 3.06], [6.21, 1.06, 13.21], [7.69, 8.75, 14.46], [9.38, 5.77, 4.89], [7.16, 7.76, 10.73], [1.0, 12.51, 9.91], [12.05, 12.8, 3.59], [5.99, 6.54, 1.15], [6.6, 13.63, 10.73], [0.48, 6.39, 13.11], [11.84, 13.81, 9.44], [2.4, 5.6, 1.03], [12.02, 9.06, 1.24], [1.28, 0.67, 1.66], [5.22, 4.61, 12.74], [10.31, 10.69, 12.23], [4.39, 11.21, 13.26], [3.63, 0.12, 9.19], [6.25, 14.01, 7.05], [9.34, 5.43, 1.26], [0.05, 12.11, 1.04], [13.53, 11.71, 6.79], [7.55, 12.34, 0.18], [6.24, 4.02, 9.47], [13.0, 8.9, 11.1], [0.15, 5.02, 7.65], [11.16, 12.37, 0.4], [7.87, 10.91, 8.88], [2.27, 0.62, 12.36], [10.08, 8.92, 6.37]], "Te": [[9.64, 14.33, 12.85], [3.57, 11.05, 1.03], [4.13, 5.19, 6.5], [5.99, 3.24, 5.93], [5.16, 2.52, 1.38], [3.98, 8.41, 3.87], [9.44, 1.21, 1.17], [2.83, 12.54, 6.03], [10.52, 5.09, 9.33], [4.22, 13.53, 2.1], [2.7, 1.47, 3.67], [2.76, 0.5, 6.82], [4.27, 10.38, 9.76]]}}, "density": {"method": "The volume that VASP's r²SCAN+rVV10 gave after the learned potential's quench.", "known_error": "It was about 4% under the measured density in 32 chalcogenide glasses and films.", "g_per_cm3": 4.89}, "thermal_conductivity": {"method": "Calculated by the harmonic theory of Allen and Feldman, in r²SCAN+rVV10 without spin, by our plane-wave PAW DFT code. That relaxed the cell's atoms again at its volume, to 0.003 eV/Å, and found its force constants by perturbation theory, at 300 eV and Γ. They were interpolated to 4×4×4 wavevectors, with the long-ranged forces of the Born charges. A mode's diffusivity sums its couplings to the others by the heat flux, and we gave that sum's delta function a Gaussian's standard deviation of 0.33 meV, which is four spacings of the lower half of the modes. The modes have Bose–Einstein statistics, and the structure is frozen at every temperature. Anharmonicity, the long free paths of sound waves, any electrons' heat and a film's interfaces are left out.", "known_error": "It usually reads low, and it failed its check on changes. For about 35 chalcogenide glasses and films at room temperature, it gave a median of about 0.75 of the measured value, and 0.6 to 1.15 for eight in ten. Most bulk selenides read about 0.7, as did Ge₂Sb₂Te₅, the best-measured film, while one laboratory's films and two Te-rich glasses mostly read high. It followed the changes among bulk Ge–Ga–Se glasses, but among like tellurides it did worse than assuming none. Other temperatures are unchecked, and many such glasses soften or crystallise below 600 K.", "at_300_k_w_per_m_k": 0.143, "along_x_y_and_z_at_300_k_w_per_m_k": [0.135, 0.125, 0.168], "by_temperature_w_per_m_k": {"100 K": 0.131, "150 K": 0.138, "200 K": 0.141, "250 K": 0.142, "300 K": 0.143, "400 K": 0.143, "500 K": 0.144, "600 K": 0.144}}, "run_times": ["r²SCAN+rVV10 relaxation, perturbation theory with a field and Allen–Feldman sums in our DFT code (102 atoms): 1,492 s on 16 vCPUs (AMD EPYC)."]}